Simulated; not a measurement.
{"formula": "NbVNi", "space_group": "Amm2", "property": "plasma frequency and Fermi velocity", "method": {"name": "r²SCAN", "program": "The DFT code and BoltzTraP2 26.3.1", "known_error": "In our tests on 28 metals, its plasma frequencies missed the measured ones by 13% in the median and were mostly too high, most of all in the magnets Fe and FeSn, at 1.7 and 2.6 times the measured."}, "notes": ["BoltzTraP2 interpolated the bands from 1412 irreducible k-points. The sums over the Fermi surface are at 300 K, without spin–orbit coupling. The plasma frequency is Drude's, unscreened. All electrons are taken to have one mean free path λ, which isn't calculated. Correlations that make electrons heavier are left out."], "caution": "The crystal's structure or ground state is in some doubt; see the notes after the results.", "structure": {"cell": {"a": 8.052, "b": 4.884, "c": 8.445}, "sites": [["Nb", "4c", 0.1957, 0, 0], ["Nb", "4c", 0.3162, 0, 0.3342], ["V", "2a", 0, 0, 0.4874], ["V", "2b", 0.5, 0, 0.814], ["V", "4d", 0, 0.2464, 0.2457], ["Ni", "4c", 0.2554, 0, 0.6589], ["Ni", "4e", 0.5, 0.2451, 0.0632]], "relaxed_in": "r²SCAN", "starting_structure": "a calculated one from the Materials Project"}, "values": {"plasma_frequency_eV": 2.07, "rms_fermi_velocity_1e5_m_per_s": 1.67, "resistivity_times_mean_free_path_1e-16_ohm_m2": 20.5, "lowest_plasma_frequency_eV": 1.85, "highest_plasma_frequency_eV": 2.36, "resistivity_times_mean_free_path_along_best_axis_1e-16_ohm_m2": 16.7, "resistivity_times_mean_free_path_along_worst_axis_1e-16_ohm_m2": 24.9}, "ground_state": {"method": "r²SCAN", "program": "dft", "energy_above_hull_meV_per_atom": 13, "magnetic_order": "none"}, "notes_on_the_results": {"notes": ["The plasma frequency is 2.36 eV along b, 1.97 along a and 1.85 along c, with a root mean square of 2.07. On their own k-mesh, these sums have 0.82 states per eV and atom at the Fermi level.", "The resistivity times λ is 16.7 × 10⁻¹⁶ Ω m² along b, 21.6 along a and 24.9 along c, with a harmonic mean of 20.5.", "The remaining notes are on the crystal's structure and ground state.", "The crystal lies 13 meV per atom above another structure of this formula, one from our own calculations in space group Ama2."]}, "run_times": {"this_property": ["r²SCAN single point with band energies, 8 runs (12 atoms, 288 k-points): from 17 s (bands at 93 k-points) to 43 s (bands at 706 k-points) on 16 vCPUs (AMD EPYC), summing to 4.6 min.", "BoltzTraP2, band interpolation and Boltzmann transport, 4 runs (12 atoms, 10 bands): from 5 s (93 irreducible k-points) to 15 s (1,412 irreducible k-points) on 4 vCPUs (AMD EPYC), summing to 32 s.", "Together these used 76 vCPU-minutes."]}}